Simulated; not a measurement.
{"formula": "HfS", "space_group": "P6_3/mmc", "property": "band gap", "method": {"name": "HSE06, without phonons or spin–orbit coupling", "program": "dft", "known_error": "In our tests HSE06 closed several narrow gaps, of up to 0.3 eV, and an optical one of 0.75 eV. A zero can also be false where the real crystal has a lower symmetry."}, "notes": ["The calculation keeps the crystal's symmetry, so it could miss a gap that needs orbitals or charges to order, or atoms to pair."], "structure": {"cell": {"a": 3.331, "c": 7.056}, "sites": [["Hf", "2a", 0, 0, 0], ["S", "2c", "1/3", "2/3", 0.25]], "relaxed_in": "r²SCAN", "starting_structure": "a guess, made by putting other elements into a known structure and scaling its cell"}, "values": {"band_gap_eV": 0.0}, "ground_state": {"method": "r²SCAN", "program": "dft", "energy_above_hull_meV_per_atom": 144, "band_gap_eV": 0.0, "band_gap_with_spin_orbit_eV": 0.0, "magnetic_order": "none"}, "notes_on_the_results": {"notes": ["The remaining notes are on the crystal's structure and ground state.", "The crystal's relaxation began in space group Pnma with 8 atoms in the primitive cell, and ended within 0.03 Å of the higher symmetry of space group P6_3/mmc.", "The crystal lies 144 meV per atom above another structure of this formula, one from the Materials Project in space group P-6m2."]}, "run_times": {"this_property": ["HSE06 single point with band energies (4 atoms, 256 k-points, bands at 8 k-points): 73 s on 16 vCPUs (AMD EPYC)."]}}